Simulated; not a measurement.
{"formula": "Ba5PBr5", "space_group": "C2/m", "property": "band gap", "method": {"name": "HSE06, without phonons or spin–orbit coupling", "program": "dft", "known_error": "In our tests HSE06 closed several narrow gaps, of up to 0.3 eV, and an optical one of 0.75 eV. A zero can also be false where the real crystal has a lower symmetry."}, "notes": ["The calculation keeps the crystal's symmetry, so it could miss a gap that needs orbitals or charges to order, or atoms to pair."], "values": {"band_gap_eV": 0.0}, "structure": {"cell": {"a": 14.553, "b": 6.52, "c": 9.266, "beta": 108.7}, "sites": [["Ba", "2a", 0, 0, 0], ["Ba", "4i", 0.3407, 0, 0.1571], ["Ba", "4i", 0.3437, 0, 0.6824], ["P", "2b", 0, 0.5, 0], ["Br", "2d", 0, 0.5, 0.5], ["Br", "4i", 0.1634, 0, 0.8215], ["Br", "4i", 0.1696, 0, 0.34]], "relaxed_in": "r²SCAN+rVV10", "starting_structure": "a calculated one from the Alexandria database"}, "ground_state": {"method": "r²SCAN+rVV10", "program": "dft", "energy_above_hull_meV_per_atom": 56, "band_gap_eV": 0.0, "magnetic_order": "none"}, "run_times": {"this_property": ["HSE06 single point with band energies (11 atoms, 36 k-points, bands at 6 k-points): 34 s on 16 vCPUs (Intel Xeon)."]}}